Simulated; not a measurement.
{"formula": "La6Pd2Sn", "space_group": "Immm", "property": "relaxed structure and formation energy", "method": {"name": "r²SCAN", "program": "dft", "known_error": "On alloys and other crystals with few anions or none in our tests, it missed measured formation enthalpies by 0.05 eV per atom and volumes by 1.5% on average. Its competing phases and elements may have used any of our builds. Put on one zero, their energies agreed within 0.13 meV per atom in nine of ten, but about one magnetic run in fifty ended in another state."}, "notes": ["The values with spin–orbit coupling rest on a further run, with no atom moved. All the others leave it out.", "The hull is built from a list of measured and predicted phases of these elements, in the same method. Most of those were relaxed by a learned potential and then loosely by DFT, which in a few left the potential's cell as it was.", "In our tests the cohesive energies of 22 transition metals missed by 0.4 eV per atom on average, and a compound carries its elements' errors in proportion.", "The states at the Fermi level are averaged over about 0.1 eV.", "A label such as La1 counts that element's sites, in the structure's order.", "The formation energy is relative to double hcp La, fcc Pd (ferromagnetic in r²SCAN, unlike the real metal; the moments lower that metal by about 10 meV per Pd atom) and grey Sn.", "Our list of phases has no other structure of this formula, so none was compared.", "r²SCAN puts grey tin, the reference for Sn, about 0.1 eV per atom too far below white tin, the metal (against the real difference in Mehl et al., arXiv:2010.07168). So a metal's formation energy can be about 0.1 eV too high for each Sn atom, as our fit to measured intermetallics also finds, with a wide scatter. That changes its energy above the hull only where elemental Sn is a competing phase."], "values": {"formation_energy_eV_per_atom": -0.577, "energy_above_hull_meV_per_atom": 63, "cohesive_energy_eV_per_atom": 4.47, "band_gap_eV": 0.0, "states_at_fermi_level_per_eV_per_atom": 0.93, "unenhanced_sommerfeld_coefficient_mJ_per_K2_per_mol_of_atoms": 2.2, "density_g_per_cm3": 6.83, "volume_Å3_per_atom": 31.49, "magnetic_order": "none", "formation_energy_with_spin_orbit_eV_per_atom": -0.577, "band_gap_with_spin_orbit_eV": 0.0, "states_at_fermi_level_with_spin_orbit_per_eV_per_atom": 0.93, "dimensions_of_bonding": 3, "is_polar": false, "nearest_neighbours_Å": {"Pd–Pd": 2.84, "La–Pd": 2.87, "La–Sn": 3.28}, "neighbours": {"La1": "2 Pd at 3.00 and 3.60 Å, 2 Sn at 3.28 and 3.71 Å and 8 La at 3.73 to 3.85 Å", "La2": "3 Pd (1 at 2.87 and 2 at 3.10 Å), 1 Sn at 3.47 Å and 10 La at 3.77 to 4.07 Å", "La3": "3 Pd (2 at 3.14 and 1 at 3.38 Å), 2 Sn at 3.41 and 3.97 Å and 10 La at 3.73 to 4.07 Å", "Pd1": "8 La (2 at 3.00, 4 at 3.10 and 2 at 3.38 Å) and 1 Pd at 3.03 Å", "Pd2": "1 Pd at 2.84 Å and 8 La (2 at 2.87, 4 at 3.14 and 2 at 3.60 Å)", "Sn1": "12 La (4 at 3.47, 4 at 3.71 and 4 at 3.97 Å) [icosahedron]", "Sn2": "8 La (4 at 3.28 and 4 at 3.41 Å)"}, "shortest_distances_of_other_pairs_Å": {"Pd–Sn": 3.87}, "lowest_mixture_of_other_formulas": [{"formula": "La7Pd3", "space_group": "P6_3mc", "share_of_atoms": 0.556, "formation_energy_eV_per_atom": -0.534, "structure_is_from": "the Materials Project"}, {"formula": "La5PdSn2", "space_group": "Pbam", "share_of_atoms": 0.444, "formation_energy_eV_per_atom": -0.772, "structure_is_from": "Alexandria"}], "energy_above_that_mixture_meV_per_atom": 63}, "structure": {"cell": {"a": 9.597, "b": 10.763, "c": 10.977}, "sites": [["La", "8l", 0, 0.2998, 0.2247], ["La", "8m", 0.1985, 0, 0.1749], ["La", "8n", 0.2906, 0.3183, 0], ["Pd", "4g", 0, 0.1406, 0], ["Pd", "4i", 0, 0, 0.3707], ["Sn", "2b", 0, 0.5, 0.5], ["Sn", "2d", 0.5, 0, 0.5]], "relaxed_in": "r²SCAN", "before_relaxation": {"source": "a calculated one from the Alexandria database", "space_group": "Immm", "cell": {"a": 9.719, "b": 10.539, "c": 10.956}, "sites": [["La", "8l", 0, 0.3018, 0.2334], ["La", "8m", 0.1996, 0, 0.1748], ["La", "8n", 0.2879, 0.3164, 0], ["Pd", "4g", 0, 0.1445, 0], ["Pd", "4i", 0, 0, 0.3712], ["Sn", "2b", 0, 0.5, 0.5], ["Sn", "2d", 0.5, 0, 0.5]]}}, "notes_on_the_results": {"notes": ["DFT reaches this structure both by itself and after a learned potential has taken the relaxation's first steps. No distortion of lower symmetry was looked for, except any that an order of spins or orbitals brings, so the crystal may be unstable against one.", "No lower state came from starting with parallel or opposed spins."]}, "run_times": {"relaxation_and_ground_state": ["The learned potential PET-MAD, first guess at the structure, which DFT may not use (18 atoms): 11 s on 4 vCPUs (AMD EPYC).", "r²SCAN single point, 3 runs (18 atoms): from 44 s (72 k-points, light settings) to 3.5 min (16 k-points, spin-polarised) on 4 vCPUs (Intel Xeon), summing to 6.9 min.", "r²SCAN single point, 18 runs (18 atoms): from 18 s to 2.0 min (both of those: 72 k-points, spin-polarised, light settings) on 16 vCPUs, summing to 15 min.", "r²SCAN relaxation, 4 runs (18 atoms): from 21 s (72 k-points, 7 steps) to 1.9 min (72 k-points, spin-polarised, 6 steps) on 16 vCPUs, summing to 4.6 min.", "r²SCAN single point with band energies (18 atoms, 96 k-points, bands at 76 k-points): 63 s on 16 vCPUs (Intel Xeon).", "r²SCAN single point with density of states (18 atoms, 32 k-points, 256-point k-mesh for the density of states): 29 s on 16 vCPUs (Intel Xeon).", "r²SCAN+SOC single point with density of states (18 atoms, 32 k-points, 256-point k-mesh for the density of states): 1.7 min on 16 vCPUs (Intel Xeon).", "Together these used 6.7 vCPU-hours."]}}